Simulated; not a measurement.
{"formula": "Pd2ZrIn", "space_group": "Fm-3m", "property": "formation and cohesive energy", "units": {"formation energy": "eV per atom", "cohesive energy": "eV per atom"}, "notes": ["These energies are for 0 K, without zero-point motion, and without spin–orbit coupling unless their method names it.", "The starting structure is a calculated one from the Materials Cloud three-dimensional crystals database, as copied in the data set Massive Atomic Diversity, with 4 atoms in the primitive cell.", "A method without structure_from relaxed the crystal itself. Its time sums all of its runs on this crystal, with any search of magnetic orders. A method with structure_from starts from that ground state, whose runs its time leaves out, and so does one with relaxed_again_from, which then relaxes the crystal by its own method. Runs on elements and free atoms, which many crystals share, are mostly left out too. Machines differ, so like runs' times can differ severalfold. K-points are counted before symmetry."], "calculated": {"learned potentials": [{"method": "MACE-MPA-0 (a learned potential that was trained on PBE), at its own relaxed structure and not DFT's", "program": "UPET 0.3.1; MACE 0.3.16; ASE 3.30", "values": {"formation energy": -0.701}, "vCPU_hours": 0.59, "longest_run": "The learned potentials MACE-MPA-0, PET-MAD, PET-OMat and PET-OMATPES, relaxation in each (18 atoms): 39 s on 4 vCPUs (Intel Xeon)", "time_is_shared_with": ["PET-MAD", "PET-OMATPES", "PET-OMat"]}, {"method": "PET-MAD (a learned potential that was trained on r²SCAN), at its own relaxed structure and not DFT's", "program": "UPET 0.3.1; MACE 0.3.16; ASE 3.30", "values": {"formation energy": -0.755}, "vCPU_hours": 0.59, "longest_run": "The learned potentials MACE-MPA-0, PET-MAD, PET-OMat and PET-OMATPES, relaxation in each (18 atoms): 39 s on 4 vCPUs (Intel Xeon)", "time_is_shared_with": ["PET-OMATPES", "PET-OMat", "MACE-MPA-0"]}, {"method": "PET-OMat (a learned potential that was trained on PBE), at its own relaxed structure and not DFT's", "program": "UPET 0.3.1; MACE 0.3.16; ASE 3.30", "values": {"formation energy": -0.698}, "vCPU_hours": 0.59, "longest_run": "The learned potentials MACE-MPA-0, PET-MAD, PET-OMat and PET-OMATPES, relaxation in each (18 atoms): 39 s on 4 vCPUs (Intel Xeon)", "time_is_shared_with": ["PET-MAD", "PET-OMATPES", "MACE-MPA-0"]}, {"method": "PET-OMATPES (a learned potential that was trained on r²SCAN), at its own relaxed structure and not DFT's", "program": "UPET 0.3.1; MACE 0.3.16; ASE 3.30", "values": {"formation energy": -0.759}, "vCPU_hours": 0.59, "longest_run": "The learned potentials MACE-MPA-0, PET-MAD, PET-OMat and PET-OMATPES, relaxation in each (18 atoms): 39 s on 4 vCPUs (Intel Xeon)", "time_is_shared_with": ["PET-MAD", "PET-OMat", "MACE-MPA-0"]}], "the local density approximation": [{"method": "LDA", "program": "our DFT code", "notes": ["Its PAW files were made for PBE, and in tests two programs' LDA formation energies typically differed by 0.01 eV per atom, and by 0.02 in oxides."], "values": {"formation energy": -0.746}, "vCPU_hours": 0.047, "longest_run": "Our DFT code, LDA relaxation (4 atoms, 15×15×15 k-mesh, 4 steps): 8 s on 4 vCPUs (AMD EPYC)"}], "GGAs": [{"method": "BLYP", "program": "our DFT code", "values": {"formation energy": -0.641}, "vCPU_hours": 0.054, "longest_run": "Our DFT code, BLYP relaxation (4 atoms, 8×8×8 k-mesh, 5 steps): 7 s on 4 vCPUs (AMD EPYC)", "notes_on_the_results": {"notes": ["Its formation energy is from fcc Pd (space group Fm-3m, ferromagnetic in BLYP, unlike the real metal), hcp Zr (space group P6_3/mmc) and tetragonal In (space group I4/mmm)."]}}, {"method": "PBE", "program": "VASP 6.6.1", "values": {"formation energy": -0.697}, "notes_on_the_results": {"notes": ["Its formation energy is from fcc Pd (space group Fm-3m, ferromagnetic in PBE, unlike the real metal), hcp Zr (space group P6_3/mmc) and tetragonal In (space group I4/mmm)."]}}, {"method": "PBE", "program": "our DFT code", "values": {"formation energy": -0.696}, "vCPU_hours": 0.056, "longest_run": "Our DFT code, PBE single point (4 atoms, 432 k-points, spin-polarised, light settings): 8 s on 4 vCPUs (AMD EPYC)"}, {"method": "PBEsol", "program": "our DFT code", "values": {"formation energy": -0.732}, "vCPU_hours": 0.051, "longest_run": "Our DFT code, PBEsol relaxation (4 atoms, 15×15×15 k-mesh, 4 steps): 9 s on 4 vCPUs (AMD EPYC)"}, {"method": "PBEsol", "program": "VASP 6.6.1", "values": {"formation energy": -0.735}, "notes_on_the_results": {"notes": ["Its formation energy is from fcc Pd (space group Fm-3m, ferromagnetic in PBEsol, unlike the real metal), hcp Zr (space group P6_3/mmc) and tetragonal In (space group I4/mmm)."]}}, {"method": "revPBE", "program": "our DFT code", "values": {"formation energy": -0.679}, "vCPU_hours": 0.053, "longest_run": "Our DFT code, revPBE relaxation (4 atoms, 8×8×8 k-mesh, 5 steps): 7 s on 4 vCPUs (AMD EPYC)", "notes_on_the_results": {"notes": ["Its formation energy is from fcc Pd (space group Fm-3m, ferromagnetic in revPBE, unlike the real metal), hcp Zr (space group P6_3/mmc) and tetragonal In (space group I4/mmm)."]}}, {"method": "RPBE", "program": "our DFT code", "values": {"formation energy": -0.672}, "vCPU_hours": 0.053, "longest_run": "Our DFT code, RPBE relaxation (4 atoms, 8×8×8 k-mesh, 5 steps): 7 s on 4 vCPUs (AMD EPYC)", "notes_on_the_results": {"notes": ["Its formation energy is from fcc Pd (space group Fm-3m, ferromagnetic in RPBE, unlike the real metal), hcp Zr (space group P6_3/mmc) and tetragonal In (space group I4/mmm)."]}}], "GGAs with dispersion forces": [{"method": "BEEF-vdW", "program": "VASP 6.6.1", "values": {"formation energy": -0.666}, "notes_on_the_results": {"notes": ["Its formation energy is from fcc Pd (space group Fm-3m, ferromagnetic in BEEF-vdW, unlike the real metal), hcp Zr (space group P6_3/mmc) and tetragonal In (space group I4/mmm)."]}}, {"method": "optB86b-vdW", "program": "VASP 6.6.1", "values": {"formation energy": -0.718}, "notes_on_the_results": {"notes": ["Its formation energy is from fcc Pd (space group Fm-3m, ferromagnetic in optB86b-vdW, unlike the real metal), hcp Zr (space group P6_3/mmc) and tetragonal In (space group I4/mmm)."]}}, {"method": "optB88-vdW", "program": "VASP 6.6.1", "values": {"formation energy": -0.701}, "notes_on_the_results": {"notes": ["Its formation energy is from fcc Pd (space group Fm-3m, ferromagnetic in optB88-vdW, unlike the real metal), hcp Zr (space group P6_3/mmc) and tetragonal In (space group I4/mmm)."]}}, {"method": "PBE+D3", "program": "our DFT code", "values": {"formation energy": -0.721}, "vCPU_hours": 0.049, "longest_run": "Our DFT code, PBE+D3 relaxation (4 atoms, 14×14×14 k-mesh, 4 steps): 7 s on 4 vCPUs (AMD EPYC)", "notes_on_the_results": {"notes": ["Its formation energy is from fcc Pd (space group Fm-3m), hcp Zr (space group P6_3/mmc) and fcc In (space group Fm-3m, not its usual form)."]}}, {"method": "rev-vdW-DF2", "program": "VASP 6.6.1", "values": {"formation energy": -0.715}, "notes_on_the_results": {"notes": ["Its formation energy is from fcc Pd (space group Fm-3m, ferromagnetic in rev-vdW-DF2, unlike the real metal), hcp Zr (space group P6_3/mmc) and tetragonal In (space group I4/mmm)."]}}, {"method": "revPBE+D3", "program": "our DFT code", "values": {"formation energy": -0.721}, "vCPU_hours": 0.052, "longest_run": "Our DFT code, revPBE+D3 relaxation (4 atoms, 15×15×15 k-mesh, 4 steps): 7 s on 4 vCPUs (AMD EPYC)", "notes_on_the_results": {"notes": ["Its formation energy is from fcc Pd (space group Fm-3m), hcp Zr (space group P6_3/mmc) and fcc In (space group Fm-3m, not its usual form)."]}}, {"method": "rVV10", "program": "VASP 6.6.1", "values": {"formation energy": -0.663}, "notes_on_the_results": {"notes": ["Its formation energy is from fcc Pd (space group Fm-3m, ferromagnetic in rVV10, unlike the real metal), hcp Zr (space group P6_3/mmc) and fcc In (space group Fm-3m, not its usual form)."]}}, {"method": "vdW-DF-cx", "program": "VASP 6.6.1", "values": {"formation energy": -0.73}}, {"method": "vdW-DF2", "program": "VASP 6.6.1", "values": {"formation energy": -0.587}, "notes_on_the_results": {"notes": ["Its formation energy is from fcc Pd (space group Fm-3m, ferromagnetic in vdW-DF2, unlike the real metal), hcp Zr (space group P6_3/mmc) and tetragonal In (space group I4/mmm)."]}}, {"method": "vdW-DF3-opt2", "program": "VASP 6.6.1", "values": {"formation energy": -0.718}, "notes_on_the_results": {"notes": ["Its formation energy is from fcc Pd (space group Fm-3m, ferromagnetic in vdW-DF3-opt2, unlike the real metal), hcp Zr (space group P6_3/mmc) and tetragonal In (space group I4/mmm)."]}}, {"method": "BEEF-vdW, with its ensemble's spread", "program": "VASP 6.6.1", "relaxed_again_from": "r²SCAN", "uncertainty_of_the_calculation": {"formation energy": 0.09}, "values": {"formation energy": -0.666}}], "meta-GGAs": [{"method": "LAK", "program": "VASP 6.6.1", "values": {"formation energy": -0.645}, "notes_on_the_results": {"notes": ["Its formation energy is from fcc Pd (space group Fm-3m, ferromagnetic in LAK, unlike the real metal), hcp Zr (space group P6_3/mmc) and tetragonal In (space group I4/mmm)."]}}, {"method": "MS2", "program": "VASP 6.6.1", "values": {"formation energy": -0.731}, "notes_on_the_results": {"notes": ["Its formation energy is from fcc Pd (space group Fm-3m, ferromagnetic in MS2, unlike the real metal), hcp Zr (space group P6_3/mmc) and tetragonal In (space group I4/mmm)."]}}, {"method": "revTPSS", "program": "VASP 6.6.1", "notes": ["In our tests this functional took one or more elements, which it isn't run on, to energies that seem too low by over 0.1 eV per atom. A compound could do the same."], "values": {"formation energy": -0.74}, "notes_on_the_results": {"notes": ["Its formation energy is from fcc Pd (space group Fm-3m, ferromagnetic in revTPSS, unlike the real metal), hcp Zr (space group P6_3/mmc) and tetragonal In (space group I4/mmm)."]}}, {"method": "r²SCAN", "program": "our DFT code", "values": {"formation energy": -0.752, "cohesive energy": 4.82}, "vCPU_hours": 0.11, "longest_run": "Our DFT code, r²SCAN relaxation (4 atoms, 14×14×14 k-mesh, 4 steps): 15 s on 4 vCPUs (AMD EPYC)", "notes_on_the_results": {"notes": ["Its formation energy is from fcc Pd (space group Fm-3m, ferromagnetic in r²SCAN, unlike the real metal; the moments lower it by about 10 meV per atom), ω-Zr (space group P6/mmm, lower in r²SCAN than its usual form) and tetragonal In (space group I4/mmm)."]}}, {"method": "r²SCAN", "program": "VASP 6.6.1", "values": {"formation energy": -0.753, "cohesive energy": 4.82}, "notes_on_the_results": {"notes": ["Its formation energy is from fcc Pd (space group Fm-3m, ferromagnetic in r²SCAN, unlike the real metal; the moments lower it by about 10 meV per atom), ω-Zr (space group P6/mmm, lower in r²SCAN than its usual form) and tetragonal In (space group I4/mmm)."]}}, {"method": "r²SCAN", "program": "ABINIT 10.8.3", "values": {"formation energy": -0.747}, "notes_on_the_results": {"notes": ["Its formation energy is from fcc Pd (space group Fm-3m, ferromagnetic in r²SCAN, unlike the real metal; the moments lower it by about 10 meV per atom), ω-Zr (space group P6/mmm, lower in r²SCAN than its usual form) and fcc In (space group Fm-3m)."]}}, {"method": "r²SCAN+D3", "program": "our DFT code", "values": {"formation energy": -0.765}, "vCPU_hours": 0.066, "longest_run": "Our DFT code, r²SCAN+D3 relaxation (4 atoms, 15×15×15 k-mesh, 4 steps): 10 s on 4 vCPUs (AMD EPYC)", "notes_on_the_results": {"notes": ["Its formation energy is from fcc Pd (space group Fm-3m, ferromagnetic in r²SCAN+D3, unlike the real metal; the moments lower it by about 10 meV per atom), ω-Zr (space group P6/mmm; r²SCAN+D3 puts this form 16 meV per atom lower than hcp Zr) and fcc In (space group Fm-3m, not its usual form)."]}}, {"method": "r²SCAN+D4", "program": "our DFT code", "values": {"formation energy": -0.755}, "vCPU_hours": 0.077, "longest_run": "Our DFT code, r²SCAN+D4 single point (8 atoms, 216 k-points, spin-polarised, light settings): 12 s on 4 vCPUs (AMD EPYC)", "notes_on_the_results": {"notes": ["Its formation energy is from fcc Pd (space group Fm-3m, ferromagnetic in r²SCAN+D4, unlike the real metal; the moments lower it by about 10 meV per atom), ω-Zr (space group P6/mmm; r²SCAN+D4 puts this form 13 meV per atom lower than hcp Zr) and fcc In (space group Fm-3m, not its usual form)."]}}, {"method": "r²SCAN+rVV10", "program": "our DFT code", "values": {"formation energy": -0.762, "cohesive energy": 5.14}, "vCPU_hours": 0.087, "longest_run": "Our DFT code, r²SCAN+rVV10 single point (8 atoms, 216 k-points, spin-polarised, light settings): 12 s on 4 vCPUs (AMD EPYC)", "notes_on_the_results": {"notes": ["Its formation energy is from fcc Pd (space group Fm-3m, ferromagnetic in r²SCAN+rVV10, unlike the real metal; the moments lower it by about 10 meV per atom), ω-Zr (space group P6/mmm, lower in r²SCAN+rVV10 than its usual form) and fcc In (space group Fm-3m)."]}}, {"method": "SCAN", "program": "VASP 6.6.1", "values": {"formation energy": -0.792}, "notes_on_the_results": {"notes": ["Its formation energy is from fcc Pd (space group Fm-3m, ferromagnetic in SCAN, unlike the real metal), ω-Zr (space group P6/mmm; SCAN puts this form 15 meV per atom lower than hcp Zr) and tetragonal In (space group I4/mmm)."]}}], "hybrid functionals": [{"method": "B3LYP", "program": "our DFT code", "values": {"formation energy": -0.794}, "vCPU_hours": 1.2, "longest_run": "Our DFT code, B3LYP relaxation (4 atoms, 7×7×7 k-mesh, 5 steps): 87 s on 16 vCPUs (AMD EPYC)", "notes_on_the_results": {"notes": ["Its formation energy is from fcc Pd (space group Fm-3m, ferromagnetic in the lowest state that our search found in B3LYP, unlike the real metal), hcp Zr (space group P6_3/mmc) and tetragonal In (space group I4/mmm)."]}}, {"method": "HSE06", "program": "our DFT code", "values": {"formation energy": -0.855}, "vCPU_hours": 0.73, "longest_run": "Our DFT code, HSE06 relaxation (4 atoms, 7×7×7 k-mesh, 4 steps): 55 s on 16 vCPUs (AMD EPYC)", "notes_on_the_results": {"notes": ["Its formation energy is from fcc Pd (space group Fm-3m, ferromagnetic in the lowest state that our search found in HSE06, unlike the real metal; the moments lower it by about 50 meV per atom), hcp Zr (space group P6_3/mmc) and tetragonal In (space group I4/mmm)."]}}, {"method": "HSE06", "program": "VASP 6.6.1", "values": {"formation energy": -0.859}, "notes_on_the_results": {"notes": ["Its formation energy is from fcc Pd (space group Fm-3m, ferromagnetic in the lowest state that our search found in HSE06, unlike the real metal; the moments lower it by about 50 meV per atom), hcp Zr (space group P6_3/mmc) and tetragonal In (space group I4/mmm)."]}}, {"method": "HSE06+D3", "program": "our DFT code", "values": {"formation energy": -0.904}, "vCPU_hours": 0.8, "longest_run": "Our DFT code, HSE06+D3 relaxation (4 atoms, 7×7×7 k-mesh, 5 steps): 67 s on 16 vCPUs (AMD EPYC)", "notes_on_the_results": {"notes": ["Its formation energy is from fcc Pd (space group Fm-3m, ferromagnetic in the lowest state that our search found in HSE06+D3, unlike the real metal; the moments lower it by about 50 meV per atom), ω-Zr (space group P6/mmm; HSE06+D3 puts this form 19 meV per atom lower than hcp Zr) and fcc In (space group Fm-3m, not its usual form)."]}}, {"method": "HSEsol", "program": "our DFT code", "values": {"formation energy": -0.882}, "vCPU_hours": 0.82, "longest_run": "Our DFT code, HSEsol relaxation (4 atoms, 7×7×7 k-mesh, 5 steps): 73 s on 16 vCPUs (AMD EPYC)", "notes_on_the_results": {"notes": ["Its formation energy is from fcc Pd (space group Fm-3m, ferromagnetic in the lowest state that our search found in HSEsol, unlike the real metal), ω-Zr (space group P6/mmm; HSEsol puts this form 12 meV per atom lower than hcp Zr) and tetragonal In (space group I4/mmm)."]}}, {"method": "PBE0", "program": "our DFT code", "values": {"formation energy": -0.875}, "vCPU_hours": 1.0, "longest_run": "Our DFT code, PBE0 relaxation (4 atoms, 7×7×7 k-mesh, 4 steps): 74 s on 16 vCPUs (AMD EPYC)", "notes_on_the_results": {"notes": ["Its formation energy is from fcc Pd (space group Fm-3m, ferromagnetic in the lowest state that our search found in PBE0, unlike the real metal), hcp Zr (space group P6_3/mmc) and tetragonal In (space group I4/mmm)."]}}, {"method": "r²SCAN0", "program": "our DFT code", "values": {"formation energy": -0.909}, "vCPU_hours": 1.8, "longest_run": "Our DFT code, r²SCAN0 single point (4 atoms, 7×7×7 k-mesh, spin-polarised): 2.6 min on 16 vCPUs (Intel Xeon)", "notes_on_the_results": {"notes": ["Its formation energy is from fcc Pd (space group Fm-3m, ferromagnetic in the lowest state that our search found in r²SCAN0, unlike the real metal), ω-Zr (space group P6/mmm; r²SCAN0 puts this form 18 meV per atom lower than hcp Zr) and tetragonal In (space group I4/mmm)."]}}, {"method": "r²SCANh", "program": "our DFT code", "values": {"formation energy": -0.818}, "vCPU_hours": 0.74, "longest_run": "Our DFT code, r²SCANh relaxation (4 atoms, 7×7×7 k-mesh, 4 steps): 51 s on 16 vCPUs (AMD EPYC)", "notes_on_the_results": {"notes": ["Its formation energy is from fcc Pd (space group Fm-3m, ferromagnetic in the lowest state that our search found in r²SCANh, unlike the real metal), ω-Zr (space group P6/mmm; r²SCANh puts this form 13 meV per atom lower than hcp Zr) and tetragonal In (space group I4/mmm)."]}}], "the RPA": [{"method": "RPA", "program": "VASP 6.6.1", "structure_from": "r²SCAN", "qualified_as": {"formation energy": "from hcp Zr and fcc In"}, "uncertainty_of_the_calculation": {"formation energy": 0.03, "cohesive energy": 0.1}, "notes": ["The RPA's orbitals, r²SCAN's and not PBEsol's, were chosen here partly because they matched measured energies and volumes slightly better, in tests that may have included this crystal."], "values": {"formation energy": -0.77, "cohesive energy": 4.66}}]}, "without_a_value": [{"methods": ["AM05 in VASP"], "why": "It ran, and gave no value of this that we count. Its report says: Elemental Zr couldn't be calculated in AM05, so there is no formation energy."}, {"methods": ["r²SCAN-L in VASP"], "why": "Our set-up doesn't run it."}, {"methods": ["OFR2 in VASP"], "why": "Our set-up doesn't run it."}, {"methods": ["AFQMC on cohesion, on r²SCAN in our DFT code"], "why": "Our set-up doesn't run it: This set-up of AFQMC has no energy for a free atom of Pd."}, {"methods": ["diffusion Monte Carlo on cohesion, on r²SCAN in our DFT code"], "why": "Our set-up doesn't run it: As it's set up here, diffusion Monte Carlo takes only an insulator without moments, and this crystal isn't one."}]}